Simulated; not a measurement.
{"formula": "Sc3Rh4Cu", "space_group": "R-3m", "property": "surface energy and work function", "of": {"face": "(0 0 0 1)", "termination": "half a plane of Cu, with Rh at 0.95 Å beneath it as cut"}, "method": {"name": "r²SCAN on a slab", "program": "dft", "known_error": "In our r²SCAN tests, work functions were 0.2 eV too low on average and up to 0.7 (37 faces of 16 crystals), and five elements' mean surface energies within 21% of measurement; compounds' are untested."}, "notes": ["The surface stress is rough: in our test on one face of a metal, it went from 0.8 to 1.9 N/m with the mesh and the thickness.", "The cut leaves half of one plane on each side, and a face that ends in a whole plane can have very different values.", "The cut breaks 23.5 Rh–Cu (2.70 to 2.73 Å), 17.6 Sc–Cu (3.05 Å) and 11.7 Sc–Rh (2.60 Å) bonds per nm², for the two new faces together.", "The slab is bare and stoichiometric. A learned potential (PET-OMat) chose its cut and starting positions, from which r²SCAN relaxed it. A reconstruction may have been missed, and no other thickness was tried."], "values": {"surface_energy_J_per_m2": 2.01, "work_function_eV": 4.37, "tensile_surface_stress_averaged_over_directions_N_per_m": 0.5, "outer_atoms_move_out_from_slab_middle_A": {"Cu": -0.23}}, "structure": {"cell": {"a": 4.437, "c": 21.723}, "sites": [["Sc", "3a", 0, 0, 0], ["Sc", "6c", 0, 0, 0.2427], ["Rh", "6c", 0, 0, 0.1231], ["Rh", "6c", 0, 0, 0.3758], ["Cu", "3b", 0, 0, 0.5]], "relaxed_in": "r²SCAN", "starting_structure": "a calculated one from the Alexandria database", "slab": {"atoms": 32, "thickness_A": 14.5, "surface_cell": {"a": 4.44, "b": 7.68, "gamma": 90.0}}}, "ground_state": {"method": "r²SCAN", "program": "dft", "energy_above_hull_meV_per_atom": 0, "magnetic_order": "none"}, "notes_on_the_results": {"notes": ["Another cut of this face gives 2.02 J/m², as the mean of its two sides.", "Another cut of this face gives 2.05 J/m², as the mean of its two sides."]}, "run_times": {"this_property": ["The learned potential PET-OMat, first guess at the structure, which DFT may not use (8 atoms): 15 s on 4 vCPUs (AMD EPYC).", "The learned potential PET-OMat, screening and relaxations of candidate slabs, 3 runs (at most 112 atoms): from 37 s (1 face) to 2.2 min (14 faces) on 16 vCPUs, summing to 3.5 min.", "r²SCAN relaxation in a fixed cell, 6 runs (cell with vacuum): from 29 s (16 atoms, 81 k-points, 5 steps) to 2.5 min (32 atoms, 45 k-points, 5 steps) on 16 vCPUs, summing to 7.6 min.", "r²SCAN single point, 10 runs: from 26 s (16 atoms, 169 k-points, cell with vacuum) to 3.9 min (48 atoms, 56 k-points, cell with vacuum) on 16 vCPUs, summing to 15 min.", "r²SCAN single point (8 atoms, 1,521 k-points): 97 s on 4 vCPUs (Intel Xeon).", "Together these used 7.1 vCPU-hours.", "These runs were for 6 cuts of its faces together."]}}